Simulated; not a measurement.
{"formula": "Ba3Ge6O12N2", "space_group": "P-3", "property": "refractive index and optical absorption", "method": {"name": "r²SCAN by independent particles, moved to HSE06's gap, without excitons, local fields, phonons or spin–orbit coupling", "program": "dft", "known_error": "In our tests on 54 crystals with direct gaps over 1.2 eV, it missed the refractive index measured below the gap by 3% on average, while Abbe numbers were about a quarter too high, and absorption near the edge was often only half the measured."}, "notes": ["The remaining notes are on the crystal's structure and ground state.", "The gap in r²SCAN is typically 20 to 30% too narrow, by our tests."], "values": {"refractive_index_at_long_wavelengths": 1.79, "electronic_permittivity": 3.21, "refractive_index_at_589_nm": 1.82, "refractive_index_at_589_nm_by_polarisation": {"across c": 1.8, "along c": 1.84}, "birefringence_at_long_wavelengths": 0.04, "birefringence_at_589_nm": 0.042, "abbe_number": 47, "onset_of_direct_absorption_at_1_per_μm_eV": 5.27, "onset_above_band_gap_eV": 0.31, "onset_of_direct_absorption_at_10_per_μm_eV": 6.25, "direct_absorption_at_589_nm_per_μm": 0, "efficiency_of_an_ideal_solar_cell_0.5_μm_thick_by_direct_absorption_percent": 0.0}, "structure": {"cell": {"a": 7.774, "c": 6.648}, "sites": [["Ba", "1a", 0, 0, 0], ["Ba", "2d", "1/3", "2/3", 0.1062], ["Ge", "6g", 0.1624, 0.4035, 0.6176], ["O", "6g", 0.0218, 0.3168, 0.3913], ["O", "6g", 0.0469, 0.3571, 0.8454], ["N", "2d", "1/3", "2/3", 0.5621]], "relaxed_in": "r²SCAN", "starting_structure": "a guess, made by putting other elements into another crystal's structure, and relaxing or resizing it with learned potentials"}, "ground_state": {"method": "r²SCAN", "program": "dft", "energy_above_hull_meV_per_atom": 0, "magnetic_order": "none"}, "notes_on_the_results": {"notes": ["Every transition is moved up by 1.08 eV, which makes the least direct gap 5.26 eV, as in HSE06. The band gap in HSE06 is 4.97 eV, and without phonons nothing is absorbed between the two.", "The transition across r²SCAN's least direct gap, at Γ, is allowed: its Kane energy 2|p|²/m is 3.87 eV, as a mean over polarisations (5.7 across c and 0.30 along c). That is summed over the 4 transitions within about 0.03 eV of the lowest.", "Some polarisation reaches 1 per μm at 5.26 eV, and at 5.65 eV all of them do, a spread of 0.38 eV. By axis, it is first reached at 5.26 eV across c and 5.65 eV along c.", "Up to 12 eV, the mean ε₂, smoothed, has peaks of 3.4 at 9.0 eV and 3.6 at 10.6 eV.", "The onsets share the error of HSE06's gap. In our tests on crystals other than halides to which it gave 4 to 6 eV, HSE06 missed 14 measured band gaps by 0.4 eV on average, nearly always too narrow, and 28 edges of absorption by as much, either way."]}, "run_times": {"this_property": ["HSE06 single point with band energies (23 atoms, 18 k-points, bands at 2 k-points): 20 s on 16 vCPUs (AMD EPYC).", "r²SCAN single point with independent-particle optics, 2 runs (23 atoms, 80 k-points): 31 s (1 k-point for the optics, 57 empty bands) and 20 min (88 empty bands) on 4 vCPUs (AMD EPYC).", "Together these used 89 vCPU-minutes."]}}